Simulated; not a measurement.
{"formula": "V6PtSi", "space_group": "Pm-3", "property": "optical response and colour of a metal", "method": {"name": "r²SCAN", "program": "dft", "known_error": "In our tests on 21 metals, its reflectance near 633 nm missed the measured one by 4 percentage points in the median, but by 19 to 28 in copper, TiN and AuAl₂, and in an earlier test by 38 in VN."}, "notes": ["The spectrum is that of independent particles, without local fields or spin–orbit coupling. The free electrons' damping isn't calculated, but taken as 0.1 eV. The transitions between bands are smeared by 0.1 eV, and their lifetimes, which would smooth peaks and dips, are left out.", "A reflectance is a flat surface's at normal incidence, and the colour is that of its mirror reflection in daylight. They and ε are means over polarisations. The film is free-standing and has that mean ε, and the sunlight is AM1.5G. The sphere is far smaller than the wavelength, and a value for a range is a mean over photon energy.", "The lowest plasmon is taken as the first energy at which ε₁ rises through zero with an ε₂ under 2, or under 5 if that zero is sharp. The strongest peak of energy loss can lie far higher. Over 8 eV ε₁ often grazes zero, so the plasmon can be many eV wide, and another zero could have counted. Its energy hasn't been tested against measurement."], "values": {"unscreened_plasma_energy_of_free_electrons_eV": 2.76, "lowest_plasmon_eV": 17.75, "interband_onset_eV": null, "reflectance_percent": {"450 nm": 62, "550 nm": 66, "633 nm": 71, "650 nm": 71}, "permittivity_at_633_nm": {"ε1": -15, "ε2": 38}, "interband_ε2": {"0.5 eV": 71, "0.75 eV": 48, "1 eV": 53, "1.25 eV": 61, "1.5 eV": 54, "2 eV": 35, "3 eV": 18, "5 eV": 9.7}, "plasmonic_quality_−ε1/ε2_at_633_nm": 0.38, "colour_CIELAB": {"L*": 85, "a*": 1, "b*": 4, "C*": 4}, "sunlight_absorbed_by_an_opaque_piece_percent": 34, "daylight_through_a_10_nm_film_percent": 13, "absorption_of_a_small_sphere_in_water_um2_per_um3": {"400 to 700 nm": 10, "700 to 1350 nm": 2.5}, "mean_interband_ε2_from_800_to_2500_nm": 55}, "structure": {"cell": {"a": 4.734}, "sites": [["V", "6f", 0.2534, 0, 0.5], ["Pt", "1a", 0, 0, 0], ["Si", "1b", 0.5, 0.5, 0.5]], "relaxed_in": "r²SCAN", "starting_structure": "a calculated one, made by putting other elements into a structure from the Materials Project or the Crystallography Open Database and relaxing it with the learned potential PET-OMat"}, "ground_state": {"method": "r²SCAN", "program": "dft", "energy_above_hull_meV_per_atom": 18, "magnetic_order": "none"}, "notes_on_the_results": {"notes": ["The mean ε₁ first rises through zero at 0.63 eV, but with an ε₂ of 51 that is too damped to count as a plasmon. The lowest zero that is sharp, or has little loss, is the plasmon at 17.75 eV.", "Up to 8 eV, the mean ε₂ of the transitions between bands has a local peak of 65 at 1.3 eV. It is already over 1 at 0.3 eV, the lowest energy that is looked at, so no onset is given. A clear window, in which it stays under 1 just above the plasmon, is looked for only where the plasmon lies under 5 eV.", "The absorption of a small sphere of it in water has no strong, clear peak between 0.5 and 5 eV, but rises to 55 μm² per μm³ by 5 eV. The sphere's plasmon needs ε₁ near −3.5 and a small ε₂."]}, "run_times": {"this_property": ["r²SCAN single point with independent-particle optics (8 atoms, 9×9×9 k-mesh, 121 bands, k·p interpolation between the k-points): 45 s on 4 vCPUs (AMD EPYC)."]}}